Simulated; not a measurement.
{"molecule": "NiF(dmamp)", "what": "How (1-dimethylamino-2-methyl-2-propoxo)fluoronickel ionises, takes up an electron and breaks into ions, in the gas", "formula": "C6H14FNNiO", "ligands": {"dmamp": "1-dimethylamino-2-methyl-2-propoxo"}, "about": "Each species is calculated as one molecule in vacuum, in its lowest form found. Molecules are chosen to fill series, and some have never been made.", "series": ["The ions of MF(dmamp), in the gas", "The ions of Ni(dmamp)X, in the gas", "The ions of NiFX, in the gas", "The ions of NiF₂₋ₙ(dmamp)ₙ, in the gas", "Ions by the loss of F from MF(dmamp), in the gas", "Ions by the loss of X from Ni(dmamp)X, in the gas", "Ions by the loss of F from NiFX, in the gas", "Ions by the loss of dmamp from MF(dmamp), in the gas", "Ions by the loss of dmamp from Ni(dmamp)X, in the gas", "Ions by the loss of X from NiFX, in the gas"], "method": {"program": "PySCF 2.15.1, with density fitting. Our own code converges most of its orbitals, by direct minimisation, moves the atoms, and does some of its sums in a faster order.", "structures": "Relaxed in ωB97X-D3(BJ) and def2-TZVP (def2-SVP on C and H past 12 atoms), with core potentials beyond Kr, and with diffuse s and p functions for an anion. Differences of its forces gave the harmonic vibrations. Hirshfeld's charges and spins rest on spherical, spin-restricted Hartree–Fock atoms in their ground configurations, with fractional fillings.", "search": "A neutral's shapes, conformers and spins were searched with the learned potential OrbMol-v2, and then with DFT. Each ion was relaxed in its likely spins, first in def2-SVP, from the neutral's structure, from forms that the potential proposed and, with up to 8 atoms, from stretched and bent ones. It's the lowest form that any start reached, even if its bonds changed. Other isomers weren't searched for, and may lie lower.", "energies": "Differences of single points on those structures, with all electrons and scalar relativity (X2C), in x2c-TZVPPall with diffuse s, p and d functions (on H, x2c-TZVPall with a diffuse s). Each electronic state is the lowest found in ωB97X-D3(BJ), and the other methods start from it. Open shells are unrestricted, and so is a singlet where that was found to lower it. The main method is ωB97M-V, whose VV10 term is added after convergence, and B2GP-PLYP is a double hybrid. Each species has the spin that is lowest in ωB97M-V, unless all three other functionals put another lower. PBE0, and r²SCAN more so, tend to spread a hole or an extra electron too widely, which makes such ions too stable. An anion counts only if it holds its electron, in ωB97M-V and at its own structure, since the energy of one that doesn't depends on the basis.", "shared_terms": "Every method's value includes the same spin–orbit shift, from two-component X2C with Boettger's screening, in a split-valence basis, with 30% exact and 70% non-collinear Slater exchange, whose spin part is scaled where a transition metal's spin would otherwise change. In tests that scaling itself lowered a state by up to 0.14 eV (2% of an ionisation energy), and which states had it isn't recorded. The shift can also miss much of a degenerate level's lowering, which matters most in small radicals of heavy metals. Adiabatic values and thresholds are for 0 K, with the same unscaled zero-point energies. Vertical ones have none. An affinity is positive where the anion lies below the neutral.", "neutrals_whose_search_was_refined_in_PBE0-D3(BJ)_in_dft": ["NiF(dmamp)", "Ni(dmamp)", "NiF", "dmamp"]}, "checks_against_measurements": ["On 24 measured vertical ionisation energies of transition metals' compounds (d⁰ and d¹⁰ halides and oxides, metallocenes and two carbonyls), ωB97M-V is off by a mean of 0.22 eV (2.3%), which passes the limit of 5% that was set beforehand, as do its trends. It had no case like this one, so this counts as unchecked.", "On 23 measured adiabatic ionisation energies of transition metals' compounds (small oxides, carbonyls, Cp compounds and three monofluorides), ωB97M-V is off by a mean of 0.22 eV (2.9%), which passes the limit of 5% that was set beforehand, as do its trends. It had no case like this one, so this counts as unchecked.", "On 36 measured adiabatic electron affinities of transition metals' compounds (mostly oxides and carbonyls, with only two halides), ωB97M-V is off by a mean of 0.20 eV (9.8%), which passes the limit of 12% that was set beforehand, as do its trends. It had no case like this one, so this counts as unchecked.", "On 14 measured vertical detachment energies (two thirds of them of metal halides' closed-shell anions), ωB97M-V is off by a mean of 0.13 eV (2.7%), but that is too few to judge. It gave no value for 1 more. Its mean signed error is -2.0%, and its largest is 0.22 eV. Its differences between related molecules are 17% off, and 5 of the 5 that are clearly not zero have the right sign. The other methods' mean errors are PBE0-D3(BJ) 11.1% on 14, r²SCAN-D4 15.0% on 14, B2GP-PLYP-D3(BJ) 5.4% on 14, CCSD(T) 1.2% on 14.", "On 16 measured thresholds of dissociative ionisation (of halomethanes, three hydrides and three carbonyls), ωB97M-V is off by a mean of 0.25 eV (2.1%), which passes the limit of 3% that was set beforehand, as do its trends. It had no case like this one, so this counts as unchecked.", "Vertical affinities and the other thresholds have no check of their own."], "check_of_the_search": "120 of these molecules, of up to 25 atoms, were drawn at random and calculated again from other starts, with twice the search. Of 63 main-group ones, 59 kept their ionisation energies and adiabatic affinity within 0.05 eV (about 0.5% of an ionisation energy), and in 1 a value changed by over 0.2 eV or only one search found the ion. Of 57 with a transition metal, 54 kept their ionisation energies and adiabatic affinity within 0.05 eV (about 0.5% of an ionisation energy), and in none a value changed by over 0.2 eV or only one search found the ion.", "check_in_a_second_code": "Psi4 1.11 repeated ωB97M-V's single points for 56 small molecules drawn at random, from its own first guess and with no search for the electronic state. Of 99 adiabatic ionisation energies and affinities, 88 agree within 0.02 eV (about 0.2% of an ionisation energy, or 1% of an affinity), and 9 differ by over 0.1 eV. In 8 of those Psi4's total energies are the higher, as they would be if it stopped in a higher state. The median difference is 0.3 meV. ", "doubts": ["Some of these results are doubtful; see the notes after them."], "ionisation": {"vertical_ionisation_energy": {"eV": {"ωB97M-V": 8.92, "PBE0-D3(BJ)": 8.62, "r²SCAN-D4": 8.03, "B2GP-PLYP-D3(BJ)": 9.25}, "agreement": "They agree on its sign, and span 1.22 eV (14% of ωB97M-V's).", "of_which_eV": {"spin–orbit": -0.01}}, "adiabatic_ionisation_energy": {"eV": {"ωB97M-V": 8.38, "PBE0-D3(BJ)": 8.16, "r²SCAN-D4": 7.62, "B2GP-PLYP-D3(BJ)": 8.9}, "agreement": "They agree on its sign, and span 1.28 eV (15% of ωB97M-V's).", "of_which_eV": {"zero-point": 0.05, "spin–orbit": 0.0}}, "the_ion's_relaxation_from_the_neutral's_structure_in_ωB97M-V_eV": -0.6, "the_orbital_that_is_emptied_in_ωB97M-V": {"percent_on": {"Ni 3d": 27, "N 2p": 26, "O 2p": 25, "H 1s": 6, "F 2p": 5}, "rms_radius_Å": 1.8, "without_that_electron_it_is_a": "doublet"}}, "attachment": {"vertical_electron_affinity": {"eV": {"ωB97M-V": 0.48, "PBE0-D3(BJ)": 0.39, "r²SCAN-D4": 0.48, "B2GP-PLYP-D3(BJ)": -0.36}, "agreement": "They disagree on its sign, and span 0.84 eV (175% of ωB97M-V's).", "of_which_eV": {"spin–orbit": 0.0}}, "adiabatic_electron_affinity": {"eV": {"ωB97M-V": 0.83, "PBE0-D3(BJ)": 0.69, "r²SCAN-D4": 0.68, "B2GP-PLYP-D3(BJ)": 0.3}, "agreement": "They agree on its sign, and span 0.53 eV (64% of ωB97M-V's).", "of_which_eV": {"zero-point": 0.09, "spin–orbit": 0.0}}, "anion's_vertical_detachment_energy": {"eV": {"ωB97M-V": 1.16, "PBE0-D3(BJ)": 1.05, "r²SCAN-D4": 1.07, "B2GP-PLYP-D3(BJ)": 0.66}, "agreement": "They agree on its sign, and span 0.50 eV (43% of ωB97M-V's).", "of_which_eV": {"spin–orbit": 0.0}}, "the_ion's_relaxation_from_the_neutral's_structure_in_ωB97M-V_eV": -0.26, "the_extra_electron's_orbital_in_the_relaxed_anion_in_ωB97M-V": {"percent_on": {"Ni 3d": 90, "O 2p": 6}, "rms_radius_Å": 1.0, "without_that_electron_it_is_a": "triplet"}}, "breaking": {"a_threshold_is": "The least energy that an electron has to bring, for two parts at rest in their lowest forms. An ion can appear later than that, since no barrier or rate of breaking is calculated, and attachment happens only at the molecule's resonances, which aren't calculated either. A negative threshold means that the step gives out energy. To break a bond into neutrals or an ion pair, an electron usually has to excite the molecule first, which can take several eV more than the energy given. Only the breaks that are listed were calculated, and another, such as one within a ligand or the loss of H2 or HX, may need less.", "breaks": [{"parts": [{"species": "Ni(dmamp)", "name": "(1-dimethylamino-2-methyl-2-propoxo)nickel", "spins": {"Ni(dmamp)": "doublet", "Ni(dmamp)⁺": "triplet", "Ni(dmamp)⁻": "triplet"}, "in_ωB97M-V_eV": {"adiabatic ionisation energy": 6.37, "adiabatic electron affinity": 0.25}}, {"species": "F", "name": "fluorine atom", "spins": {"F": "doublet", "F⁺": "triplet", "F⁻": "singlet"}, "in_ωB97M-V_eV": {"adiabatic ionisation energy": 17.43, "adiabatic electron affinity": 3.34}}], "thresholds": [{"bond dissociation energy at 0 K": "NiF(dmamp) → Ni(dmamp) + F", "eV": {"ωB97M-V": 5.29, "PBE0-D3(BJ)": 5.28, "r²SCAN-D4": 5.52, "B2GP-PLYP-D3(BJ)": 5.95}, "agreement": "They agree on its sign, and span 0.67 eV (13% of ωB97M-V's).", "of_which_eV": {"zero-point": -0.08, "spin–orbit": 0.0}}, {"dissociative ionisation": "e⁻ + NiF(dmamp) → Ni(dmamp)⁺ + F + 2 e⁻", "eV": {"ωB97M-V": 11.66, "PBE0-D3(BJ)": 11.48, "r²SCAN-D4": 11.61, "B2GP-PLYP-D3(BJ)": 11.68}, "agreement": "They agree on its sign, and span 0.20 eV (2% of ωB97M-V's).", "of_which_eV": {"zero-point": -0.04, "spin–orbit": 0.0}, "dissociation_energy_of_NiF(dmamp)⁺_into_these_in_ωB97M-V_eV": 3.27}, {"dissociative ionisation": "e⁻ + NiF(dmamp) → Ni(dmamp) + F⁺ + 2 e⁻", "eV": {"ωB97M-V": 22.72, "PBE0-D3(BJ)": 22.71, "r²SCAN-D4": 23.04, "B2GP-PLYP-D3(BJ)": 23.32}, "agreement": "They agree on its sign, and span 0.61 eV (3% of ωB97M-V's).", "of_which_eV": {"zero-point": -0.08, "spin–orbit": 0.0}, "dissociation_energy_of_NiF(dmamp)⁺_into_these_in_ωB97M-V_eV": 14.33}, {"dissociative attachment": "e⁻ + NiF(dmamp) → Ni(dmamp)⁻ + F", "eV": {"ωB97M-V": 5.03, "PBE0-D3(BJ)": 4.9, "r²SCAN-D4": 5.03, "B2GP-PLYP-D3(BJ)": 5.45}, "agreement": "They agree on its sign, and span 0.55 eV (11% of ωB97M-V's).", "of_which_eV": {"zero-point": -0.13, "spin–orbit": 0.0}, "dissociation_energy_of_NiF(dmamp)⁻_into_these_in_ωB97M-V_eV": 5.86}, {"dissociative attachment": "e⁻ + NiF(dmamp) → Ni(dmamp) + F⁻", "eV": {"ωB97M-V": 1.95, "PBE0-D3(BJ)": 2.06, "r²SCAN-D4": 2.23, "B2GP-PLYP-D3(BJ)": 2.6}, "agreement": "They agree on its sign, and span 0.65 eV (33% of ωB97M-V's).", "of_which_eV": {"zero-point": -0.08, "spin–orbit": 0.0}, "dissociation_energy_of_NiF(dmamp)⁻_into_these_in_ωB97M-V_eV": 2.78}, {"ion pair": "e⁻ + NiF(dmamp) → Ni(dmamp)⁺ + F⁻ + e⁻", "eV": {"ωB97M-V": 8.32, "PBE0-D3(BJ)": 8.26, "r²SCAN-D4": 8.32, "B2GP-PLYP-D3(BJ)": 8.33}, "agreement": "They agree on its sign, and span 0.07 eV (1% of ωB97M-V's).", "of_which_eV": {"zero-point": -0.04, "spin–orbit": 0.0}}]}, {"parts": [{"species": "NiF", "name": "nickel monofluoride", "spins": {"NiF": "doublet", "NiF⁺": "triplet", "NiF⁻": "triplet"}, "in_ωB97M-V_eV": {"adiabatic ionisation energy": 9.22, "adiabatic electron affinity": 1.43}}, {"species": "dmamp", "name": "1-dimethylamino-2-methyl-2-propoxyl radical", "spins": {"dmamp": "doublet", "dmamp⁺": "singlet", "dmamp⁻": "singlet"}, "in_ωB97M-V_eV": {"adiabatic ionisation energy, to dmamp⁺ (rearranged)": 4.65, "adiabatic electron affinity": 1.93}, "notes": ["dmamp⁺ has 1 stretched or broken C–H bond (3.66 Å) and 1 new O–H contact at a bonding distance (0.97 Å).", "In the search's def2-SVP, the lowest form with the neutral's bonds is a triplet 2.9 eV higher, which may not be a minimum."]}], "thresholds": [{"bond dissociation energy at 0 K": "NiF(dmamp) → NiF + dmamp", "eV": {"ωB97M-V": 4.55, "PBE0-D3(BJ)": 4.54, "r²SCAN-D4": 4.67, "B2GP-PLYP-D3(BJ)": 4.41}, "agreement": "They agree on its sign, and span 0.26 eV (6% of ωB97M-V's).", "of_which_eV": {"zero-point": -0.15, "spin–orbit": -0.04}}, {"dissociative ionisation": "e⁻ + NiF(dmamp) → NiF⁺ + dmamp + 2 e⁻", "eV": {"ωB97M-V": 13.77, "PBE0-D3(BJ)": 13.64, "r²SCAN-D4": 13.83, "B2GP-PLYP-D3(BJ)": 14.01}, "agreement": "They agree on its sign, and span 0.37 eV (3% of ωB97M-V's).", "of_which_eV": {"zero-point": -0.14, "spin–orbit": -0.01}, "dissociation_energy_of_NiF(dmamp)⁺_into_these_in_ωB97M-V_eV": 5.39}, {"dissociative ionisation": "e⁻ + NiF(dmamp) → NiF + dmamp⁺ (rearranged) + 2 e⁻", "eV": {"ωB97M-V": 9.19, "PBE0-D3(BJ)": 9.39, "r²SCAN-D4": 9.7, "B2GP-PLYP-D3(BJ)": 8.93}, "agreement": "They agree on its sign, and span 0.77 eV (8% of ωB97M-V's).", "of_which_eV": {"zero-point": -0.03, "spin–orbit": -0.04}, "dissociation_energy_of_NiF(dmamp)⁺_into_these_in_ωB97M-V_eV": 0.81}, {"dissociative attachment": "e⁻ + NiF(dmamp) → NiF⁻ + dmamp", "eV": {"ωB97M-V": 3.12, "PBE0-D3(BJ)": 3.02, "r²SCAN-D4": 3.04, "B2GP-PLYP-D3(BJ)": 3.45}, "agreement": "They agree on its sign, and span 0.43 eV (14% of ωB97M-V's).", "of_which_eV": {"zero-point": -0.16, "spin–orbit": -0.02}, "dissociation_energy_of_NiF(dmamp)⁻_into_these_in_ωB97M-V_eV": 3.94}, {"dissociative attachment": "e⁻ + NiF(dmamp) → NiF + dmamp⁻", "eV": {"ωB97M-V": 2.61, "PBE0-D3(BJ)": 2.8, "r²SCAN-D4": 2.99, "B2GP-PLYP-D3(BJ)": 2.38}, "agreement": "They agree on its sign, and span 0.61 eV (23% of ωB97M-V's).", "of_which_eV": {"zero-point": -0.2, "spin–orbit": -0.04}, "dissociation_energy_of_NiF(dmamp)⁻_into_these_in_ωB97M-V_eV": 3.44}, {"ion pair": "e⁻ + NiF(dmamp) → NiF⁻ + dmamp⁺ (rearranged) + e⁻", "eV": {"ωB97M-V": 7.76, "PBE0-D3(BJ)": 7.87, "r²SCAN-D4": 8.06, "B2GP-PLYP-D3(BJ)": 7.97}, "agreement": "They agree on its sign, and span 0.30 eV (4% of ωB97M-V's).", "of_which_eV": {"zero-point": -0.04, "spin–orbit": -0.02}}]}], "notes": ["In ωB97M-V the lowest dissociative ionisation here is e⁻ + NiF(dmamp) → NiF + dmamp⁺ (rearranged) + 2 e⁻, at 9.19 eV. It's the lowest in the other methods too.", "Of the thresholds given, the lowest whose ion keeps its own bonds is e⁻ + NiF(dmamp) → Ni(dmamp)⁺ + F + 2 e⁻, at 11.66 eV.", "In ωB97M-V the lowest dissociative attachment here is e⁻ + NiF(dmamp) → Ni(dmamp) + F⁻, at 1.95 eV. Another is lower in B2GP-PLYP-D3(BJ)."]}, "structures": [{"species": "NiF(dmamp)", "spin": "triplet", "⟨S²⟩_in_ωB97M-V": 2.01, "spins_relaxed": ["singlet", "triplet"], "electronic_energies_of_other_low_spins_over_this_one_eV": {"singlet": {"ωB97M-V": 0.42, "PBE0-D3(BJ)": 0.4, "r²SCAN-D4": 0.41, "B2GP-PLYP-D3(BJ)": 0.5, "note": "This is a mixture of spins (⟨S²⟩ is 0.74 in ωB97M-V), so the pure singlet's gap may differ much."}}, "in_ωB97X-D3(BJ)": {"parts": [{"part": "Ni", "count": 1, "Hirshfeld_charge_e": 0.39, "Hirshfeld_spin": 1.65}, {"part": "F", "count": 1, "distances_Å": {"Ni–F": 1.783}, "Hirshfeld_charge_e": -0.38, "Hirshfeld_spin": 0.08}, {"part": "dmamp", "count": 1, "distances_Å": {"Ni–O": 1.783, "Ni–N": 2.058}, "Hirshfeld_charge_e": -0.01, "Hirshfeld_spin": 0.27}], "angles_degrees": {"F–Ni–N": [102], "F–Ni–O": [168], "N–Ni–O": [90]}, "zero_point_energy_eV": 5.556, "atoms_Å": "Ni 0.000 0.000 0.000; F 0.741 1.153 1.141; O -0.954 -0.852 -1.243; C -0.370 -2.028 -1.761; C -1.482 -3.039 -2.061; C 0.366 -1.684 -3.064; C 0.559 -2.643 -0.680; N 1.278 -1.609 0.102; C 2.587 -1.249 -0.464; C 1.448 -1.999 1.510; H -2.158 -2.629 -2.825; H -2.072 -3.233 -1.151; H -1.073 -3.995 -2.429; H -0.365 -1.341 -3.810; H 1.082 -0.863 -2.915; H 0.903 -2.555 -3.475; H 1.269 -3.375 -1.106; H -0.084 -3.180 0.032; H 2.480 -0.952 -1.513; H 2.997 -0.401 0.102; H 3.287 -2.103 -0.406; H 2.090 -2.894 1.602; H 1.902 -1.161 2.057; H 0.467 -2.214 1.956"}}, {"species": "NiF(dmamp)⁺", "spin": "doublet", "⟨S²⟩_in_ωB97M-V": 0.78, "spins_relaxed": ["doublet", "quartet"], "electronic_energies_of_other_low_spins_over_this_one_eV": {"quartet": {"ωB97M-V": 0.43, "PBE0-D3(BJ)": 0.45, "r²SCAN-D4": 0.87, "B2GP-PLYP-D3(BJ)": 0.0}}, "starts_relaxed": {"by the learned potential": 44, "by DFT": 5}, "in_ωB97X-D3(BJ)": {"parts": [{"part": "Ni", "count": 1, "Hirshfeld_charge_e": 0.55, "Hirshfeld_spin": 0.7}, {"part": "F", "count": 1, "distances_Å": {"Ni–F": 1.711}, "Hirshfeld_charge_e": -0.25, "Hirshfeld_spin": 0.06}, {"part": "dmamp", "count": 1, "distances_Å": {"Ni–O": 1.675, "Ni–N": 1.861}, "Hirshfeld_charge_e": 0.7, "Hirshfeld_spin": 0.24}], "angles_degrees": {"F–Ni–N": [98], "F–Ni–O": [171], "N–Ni–O": [91]}, "zero_point_energy_eV": 5.607, "atoms_Å": "Ni 0.000 0.000 0.000; F 0.768 0.982 1.172; O -0.870 -0.738 -1.226; C -0.379 -1.973 -1.803; C -1.581 -2.883 -2.040; C 0.309 -1.625 -3.124; C 0.541 -2.555 -0.723; N 1.174 -1.441 0.082; C 2.487 -0.990 -0.460; C 1.337 -1.852 1.507; H -2.261 -2.423 -2.771; H -2.134 -3.056 -1.105; H -1.247 -3.853 -2.439; H -0.431 -1.212 -3.824; H 1.105 -0.878 -3.004; H 0.740 -2.533 -3.573; H 1.336 -3.207 -1.115; H -0.065 -3.136 -0.015; H 2.383 -0.688 -1.507; H 2.847 -0.146 0.142; H 3.194 -1.831 -0.390; H 1.962 -2.759 1.530; H 1.817 -1.041 2.065; H 0.353 -2.074 1.941"}}, {"species": "NiF(dmamp)⁻", "spin": "doublet", "⟨S²⟩_in_ωB97M-V": 0.76, "spins_relaxed": ["doublet", "quartet"], "starts_relaxed": {"by the learned potential": 24, "by DFT": 3}, "in_ωB97X-D3(BJ)": {"parts": [{"part": "Ni", "count": 1, "Hirshfeld_charge_e": -0.02, "Hirshfeld_spin": 0.95}, {"part": "F", "count": 1, "distances_Å": {"Ni–F": 1.89}, "Hirshfeld_charge_e": -0.48, "Hirshfeld_spin": 0.01}, {"part": "dmamp", "count": 1, "distances_Å": {"Ni–O": 1.941, "Ni–N": 2.148}, "Hirshfeld_charge_e": -0.5, "Hirshfeld_spin": 0.04}], "angles_degrees": {"F–Ni–N": [102], "F–Ni–O": [172], "N–Ni–O": [86]}, "zero_point_energy_eV": 5.466, "atoms_Å": "Ni 0.000 0.000 0.000; F -0.968 -0.183 1.613; O 1.185 0.042 -1.537; C 0.484 0.406 -2.665; C 1.457 0.882 -3.765; C -0.323 -0.792 -3.222; C -0.449 1.612 -2.335; N -1.199 1.411 -1.089; C -1.246 2.594 -0.238; C -2.542 0.879 -1.277; H 0.936 1.210 -4.685; H 2.068 1.716 -3.382; H 2.139 0.056 -4.024; H -0.928 -1.234 -2.417; H -0.977 -0.522 -4.073; H 0.386 -1.569 -3.556; H 0.215 2.476 -2.182; H -1.134 1.862 -3.174; H -1.838 3.417 -0.700; H -1.691 2.314 0.728; H -0.223 2.948 -0.047; H -2.941 0.572 -0.298; H -2.516 -0.003 -1.926; H -3.221 1.635 -1.735"}}], "notes_on_the_results": {"doubts": ["The double hybrid lies 0.76 eV outside the other functionals' range for the vertical electron affinity. Either side may be wrong, as where one determinant describes a species badly.", "In the reference determinant of B2GP-PLYP-D3(BJ), NiF(dmamp)⁺ is a mixture of spins (⟨S²⟩ is 1.44, against 0.75 for a pure doublet), which makes B2GP-PLYP-D3(BJ) less sure.", "In the reference determinant of B2GP-PLYP-D3(BJ), NiF(dmamp)⁻ is a mixture of spins (⟨S²⟩ is 1.40, against 0.75 for a pure doublet), which makes B2GP-PLYP-D3(BJ) less sure.", "In B2GP-PLYP-D3(BJ), NiF(dmamp)⁻ slid away from the electronic state that it started in.", "In the reference determinant of B2GP-PLYP-D3(BJ), Ni(dmamp) is a mixture of spins (⟨S²⟩ is 1.64, against 0.75 for a pure doublet), which makes B2GP-PLYP-D3(BJ) less sure.", "In B2GP-PLYP-D3(BJ), Ni(dmamp) slid away from the electronic state that it started in.", "The methods disagree on the spin of Ni(dmamp)⁻: the singlet is lower in B2GP-PLYP-D3(BJ), by up to 0.69 eV. The relaxed Ni(dmamp)⁻ is taken as the triplet in every method.", "In B2GP-PLYP-D3(BJ), Ni(dmamp)⁻ slid away from the electronic state that it started in.", "In r²SCAN-D4, NiF slid away from the electronic state that it started in.", "The methods disagree on the spin of NiF⁻: the singlet is lower in B2GP-PLYP-D3(BJ), by up to 0.20 eV. The relaxed NiF⁻ is taken as the triplet in every method.", "In ωB97M-V, NiF⁻ slid away from the electronic state that it started in.", "In ωB97M-V, NiF(dmamp)⁺ at the neutral's structure is a mixture of spins (⟨S²⟩ is 1.03, against 0.75 for a pure doublet), and no energy is corrected for that.", "In B2GP-PLYP-D3(BJ), NiF(dmamp)⁺ at the neutral's structure slid away from the electronic state that it started in.", "In the reference determinant of B2GP-PLYP-D3(BJ), NiF(dmamp)⁻ at the neutral's structure is a mixture of spins (⟨S²⟩ is 1.63, against 0.75 for a pure doublet), which makes B2GP-PLYP-D3(BJ) less sure.", "In B2GP-PLYP-D3(BJ), NiF(dmamp)⁻ at the neutral's structure slid away from the electronic state that it started in."]}, "run_times": ["ωB97X-D3(BJ) relaxations of a neutral species, with its vibrations, and its single points in four functionals and with spin–orbit coupling, and its ions at that structure, its Hartree–Fock orbitals and its dipole in small fields, in PySCF (24 atoms): 3,021 s on 16 vCPUs (Intel Xeon).", "search over the ions' shapes, conformers and spins, with the learned potential OrbMol-v2, 3 runs (22 to 24 atoms): 130 to 493 s each on 4 vCPUs (AMD EPYC).", "ωB97X-D3(BJ) relaxations of a cation, with its vibrations, and its single points in four functionals and with spin–orbit coupling, in PySCF (24 atoms): 2,950 s on 16 vCPUs (AMD EPYC).", "ωB97X-D3(BJ) relaxations of an anion, with its vibrations, and its single points in four functionals and with spin–orbit coupling, in PySCF (24 atoms): 2,568 s on 16 vCPUs (Intel Xeon).", "ωB97X-D3(BJ) relaxations of a neutral species, with its vibrations, and its single points in four functionals and with spin–orbit coupling, and its ions at that structure, its Hartree–Fock orbitals and its dipole in small fields, in PySCF, 2 runs (22 to 23 atoms): 1,934 to 4,909 s each on 8 vCPUs (AMD EPYC).", "ωB97X-D3(BJ) relaxations of a cation, with its vibrations, and its single points in four functionals and with spin–orbit coupling, in PySCF, 2 runs (22 to 23 atoms): 865 to 3,601 s each on 8 vCPUs (AMD EPYC, Intel Xeon).", "ωB97X-D3(BJ) relaxations of an anion, with its vibrations, and its single points in four functionals and with spin–orbit coupling, in PySCF, 2 runs (22 to 23 atoms): 1,267 to 5,559 s each on 8 vCPUs (AMD EPYC).", "ωB97X-D3(BJ) relaxations of a neutral species, with its vibrations, and its single points in four functionals and with spin–orbit coupling, and its ions at that structure, its Hartree–Fock orbitals and its dipole in small fields, in PySCF, 2 runs (1 to 2 atoms): 14 to 237 s each on 4 vCPUs (AMD EPYC, Intel Xeon).", "ωB97X-D3(BJ) relaxations of a cation, with its vibrations, and its single points in four functionals and with spin–orbit coupling, in PySCF, 2 runs (1 to 2 atoms): 10 to 255 s each on 4 vCPUs (AMD EPYC, Intel Xeon).", "ωB97X-D3(BJ) relaxations of an anion, with its vibrations, and its single points in four functionals and with spin–orbit coupling, in PySCF, 2 runs (1 to 2 atoms): 13 to 300 s each on 4 vCPUs (AMD EPYC)."]}